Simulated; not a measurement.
{"formula": "GdGa2", "space_group": "P6/mmm", "property": "electric field gradients and quadrupole couplings", "method": {"name": "r²SCAN", "program": "dft", "known_error": "In our tests on 74 crystals, none a known magnet or with a U, 83 quadrupole couplings lay typically 10% from the measured ones, but small ones can be far off, and in four salts with nearly degenerate d orbitals Fe's Mössbauer splittings were mostly 1.6 to 3 times too large."}, "notes": ["The gradients are for atoms at rest. Vzz is the tensor's principal value of largest size. A coupling is the size of eQVzz/h, for the isotope's tabulated quadrupole moment Q (Stone, IAEA, INDC(NDS)-0833, 2021).", "Spin–orbit coupling is left out, which can move the gradients at and beside Gd. In our tests it moved some heavy elements' by next to nothing, and Bi's in Bi₂Se₃ by over half.", "The gradient at Gd is less sure than the known error says: in our tests on three metals, Gd's was 0.4 to 1.6 times the measured one.", "The gradients are those of the magnetic state, whose order, uneven filling of the orbitals or slight distortion can give a site a gradient or an asymmetry that the structure's symmetry forbids. Where it makes a site's atoms differ, the largest is given. An NQR line leaves out the hyperfine field of that order, which would split it.", "The remaining notes are on the crystal's structure and ground state.", "r²SCAN can choose the wrong magnetic order in a metal."], "caution": "Some of these results are doubtful; see the notes after them.", "structure": {"cell": {"a": 4.197, "c": 4.183}, "sites": [["Gd", "1a", 0, 0, 0], ["Ga", "2d", "1/3", "2/3", 0.5]], "relaxed_in": "r²SCAN", "starting_structure": "a measured one from the Crystallography Open Database"}, "values": {"sites": {"Gd": {"Vzz_1e21_V_per_m2": 3.33, "asymmetry": 0.16, "isotope": "155Gd", "quadrupole_coupling_size_MHz": 102, "highest_NQR_line_MHz": 51.4}, "Ga": {"Vzz_1e21_V_per_m2": 0.6, "asymmetry": 0.17, "Vzz_axis": "along c", "isotope": "69Ga", "quadrupole_coupling_size_MHz": 2.46, "highest_NQR_line_MHz": 1.24}}}, "ground_state": {"method": "r²SCAN", "program": "dft", "energy_above_hull_meV_per_atom": 0, "magnetic_order": "antiferromagnetic"}, "notes_on_the_results": {"notes": ["By Löwdin's projections, Ga's p orbital along the axis of Vzz holds 0.87 electrons, and the two across it 0.77 each on average. These counts move charge from anions to cations, so they compare only between sites with like neighbours, and to about 0.03 electron. In our tests an imbalance of under 0.2 electron followed the gradient poorly.", "At Gd, a coarser mesh of k-points may change the gradient by up to a quarter, or by 0.04 × 10²¹ V/m² where it is small.", "The remaining notes are on the crystal's structure and ground state.", "Learned potentials relaxed some other structures of this formula and put them higher, and DFT didn't calculate them, so one may still be lower."]}, "run_times": {"this_property": ["r²SCAN single point with electric field gradients, 2 runs (6 atoms, spin-polarised): 22 s (1,452 k-points) and 38 s (3,168 k-points) on 16 vCPUs (AMD EPYC).", "r²SCAN single point (6 atoms, 2,048 k-points, spin-polarised): 44 s on 16 vCPUs (AMD EPYC).", "Together these used 28 vCPU-minutes."]}}